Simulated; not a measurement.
{"reaction": "Rh(C5Me5)(CO)2 + H2 → RhH(CO)2 + C5Me5H", "what": "Exchange of C5Me5 in dicarbonyl(pentamethylcyclopentadienyl)rhodium with H2, in the gas", "ligands": {"C5Me5": "pentamethylcyclopentadienyl", "CO": "carbonyl"}, "about": "Each species is calculated as one uncharged molecule in vacuum, in its lowest form found, whatever its form in a real solid, liquid or vapour. Molecules are chosen to fill series, and some have never been made.", "series": ["Exchange of X in Rh(CO)2X with H2, in the gas"], "method": {"program": "The DFT code, in Gaussian basis sets, with all electrons and scalar relativity (X2C).", "structures": "Shapes, conformers and spins were searched with the learned potential OrbMol-v2. The lowest few of each spin were then relaxed in PBE0-D3(BJ), which also gave the harmonic vibrations. That used x2c-TZVPPall on C and H, and the energies' basis on other atoms.", "energies": "Single points on those structures, each with a search for lower electronic states, in x2c-TZVPPall (quadruple zeta from K on) with added diffuse functions, and with no counterpoise correction. Open shells are unrestricted, and so is a singlet where that lowers it. Each species has the spin that is lowest in ωB97M-V, which is the main method. ωB97M(2) is a double hybrid. Its second-order term can fail badly for a partly filled d shell, above all in the first row.", "CCSD(T)": "On restricted Hartree–Fock orbitals, in x2c-TZVPPall, plus MP2's change on going to x2c-QZVPPall with added diffuse functions. Hf to Hg instead have cc-pwCVTZ-PP and cc-pwCVQZ-PP, with core potentials. The valence is correlated, with any shells just under it, and the rest is frozen. It isn't extrapolated to a complete basis.", "thermal_terms": "An ideal gas at 1 bar, of rigid rotors with PBE0-D3(BJ)'s unscaled harmonic vibrations. The entropy of modes under about 100 cm⁻¹ is damped by Grimme's formula. Only one conformer counts, so entropies and free energies of floppy molecules are rough. All the methods share these terms, and the spin–orbit shift.", "charges_and_bond_orders": "Intrinsic charges and spin populations come from the DFT code's own form of intrinsic atomic orbitals, and bond orders are Wiberg–Mayer indices in similar orbitals.", "spin_orbit_coupling": "Its shift is that of self-consistent two-component PBE0, in a triple-zeta basis with spin–orbit core potentials on heavy atoms. A light degenerate radical has its first-order lowering instead, and a free F, Cl or Br atom has its hydride's shift plus that lowering (an atom's from the DFT code's built-in PBE atom)."}, "check_against_measurements": "This reaction counts as unchecked, as the check had too few cases like it. On 30 measured exchange enthalpies (nearly all the mean, per ligand, of replacing all of a centre's halides, methyls or hydrides with HF or water), ωB97M-V is off by a mean of 5 kJ/mol (11%), and passes the marks that were set beforehand.", "check_of_the_search": "Of 139 random reactions that were searched again, with 2.5 times the effort and other random starts, 0 of 263 species and 2 of 32 saddles came out over 4 kJ/mol lower. The largest fall in a barrier was 41 kJ/mol (13%). The reaction enthalpies moved by a mean of 0.1 kJ/mol (0.04%). That leaves out 1 whose repeat hadn't ended.", "products_less_reactants": {"enthalpy_at_298_K_kJ_per_mol": {"ωB97M-V": 172.9, "PBE0-D3(BJ)": 177.7, "r²SCAN-D4": 190.3, "ωB97M(2)": 215.6, "CCSD(T)": 197.2}, "agreement": "The 5 values agree on its sign. They span 43 kJ/mol, or 25% of ωB97M-V's.", "its_parts_kJ_per_mol": {"ωB97M-V electronic energy": 163.8, "spin–orbit shift": 0.0, "PBE0-D3(BJ) zero-point energy": 14.8, "heating to 298 K": -5.7}, "PBE0-D3(BJ)_entropy_at_298_K_J_per_mol_K": 80, "ωB97M-V_Gibbs_energy_at_1_bar_kJ_per_mol": {"298 K": 149, "500 K": 133, "700 K": 117}, "D3(BJ)_dispersion's_part_of_PBE0's_value_kJ_per_mol": 20.9}, "barrier": {"path": "One step, in the reactant's spin, in which one molecule of the co-reactant binds to the centre, and passes a hydrogen to the leaving ligand's donor atom. No other mechanism was searched, and one may be faster. Oxidative addition followed by reductive elimination, a common path on a centre with d electrons to spare, wasn't searched.", "search": "It's the lowest found in 16 tries with the learned potential OrbMol-v2, refined in PBE0-D3(BJ). Only the potential's own saddle, which lies close by, was followed downhill to both sides.", "check_against_measurements": "This kind of step is unchecked, as the check had no such case. A check on 9 measured activation energies (of β-hydride elimination from alkyls of B, Al and Ga, and of the decay of SiH4, Si2H6 and GeH4) missed its marks, as only 5 gave a saddle in PBE0. With ωB97M-V added for such saddles, 9 of the same cases give one, and ωB97M-V is off by a mean of 10 kJ/mol (6.3%), and most on Si2H6, whose saddle lies under its products. Its changes between like molecules are 83% off, and too few are clear for a verdict.", "notes": ["In enthalpy the saddle lies below the separate products, so parting those takes more than this barrier."], "from_the_separate_reactants_to_the_saddle_without_tunnelling": {"enthalpy_at_298_K_kJ_per_mol": {"ωB97M-V": 164.5, "PBE0-D3(BJ)": 146.8, "r²SCAN-D4": 144.0, "ωB97M(2)": 177.1, "CCSD(T)": 170.6}, "agreement": "The 5 values agree on its sign. They span 33 kJ/mol, or 20% of ωB97M-V's.", "its_parts_kJ_per_mol": {"ωB97M-V electronic energy": 166.0, "spin–orbit shift": 0.0, "PBE0-D3(BJ) zero-point energy": 4.8, "heating to 298 K": -6.2}, "PBE0-D3(BJ)_entropy_at_298_K_J_per_mol_K": -111, "ωB97M-V_Gibbs_energy_at_1_bar_kJ_per_mol": {"298 K": 198, "500 K": 223, "700 K": 249}, "D3(BJ)_dispersion's_part_of_PBE0's_value_kJ_per_mol": -6.6}, "saddle_in_PBE0-D3(BJ)": {"imaginary_wavenumber_cm⁻¹": 1023, "breaking": [{"bond": "H–H", "length_Å": 1.052, "order": 0.38}, {"bond": "Rh–C", "length_Å": 2.841, "order": 0.06}], "forming": [{"bond": "C–H", "length_Å": 1.476, "order": 0.35}, {"bond": "Rh–H", "length_Å": 1.681, "order": 0.33}], "moving_hydrogen's_intrinsic_charge_e": 0.12, "centre's_intrinsic_charge_e": 0.36, "atoms_Å": "Rh 0.000 0.000 0.000; C 1.692 -3.117 -1.362; C 1.178 -2.585 -0.064; C 1.744 -2.786 1.215; C 3.180 -3.060 1.487; C 0.808 -2.398 2.180; C 1.080 -2.296 3.642; C -0.408 -2.067 1.550; C -1.696 -1.807 2.261; C -0.253 -2.213 0.144; C -1.307 -2.767 -0.773; H 1.379 -2.494 -2.202; H 2.781 -3.165 -1.373; H 1.314 -4.128 -1.545; H 3.301 -3.649 2.398; H 3.655 -3.607 0.672; H 3.744 -2.131 1.634; H 1.655 -3.153 3.999; H 1.660 -1.400 3.884; H 0.156 -2.253 4.220; H -2.478 -1.489 1.572; H -2.048 -2.713 2.765; H -1.595 -1.031 3.021; H -2.305 -2.422 -0.504; H -1.310 -3.861 -0.712; H -1.132 -2.497 -1.815; C -1.741 0.294 -0.637; O -2.793 0.514 -1.010; C 0.424 1.801 -0.138; O 0.710 2.898 -0.248; H 1.599 -0.203 0.478; H 1.535 -1.156 0.038"}}, "rates": {"method": "Transition-state theory for this one path, with no tunnelling or recrossing, for a free precursor molecule in 100 Pa of the co-reactant. It's capped where the step or its reverse would outrun the collisions of hard spheres 5 Å across. Oxidative addition followed by reductive elimination, a common path on a centre with d electrons to spare, wasn't searched. It's the forward rate alone, in the high-pressure limit, so a small molecule at a reactor's pressure can be far slower, and a surface far faster. The rates aren't checked against measurements, and an error of 10 kJ/mol changes one 8-fold at 300 °C. The methods share their entropies, whose error can be tenfold too, and isn't in the spread.", "200 °C": {"log10_of_the_rate_per_s": {"ωB97M-V": -14.2, "PBE0-D3(BJ)": -12.3, "r²SCAN-D4": -11.9, "ωB97M(2)": -15.6, "CCSD(T)": -14.9}, "spread_across_methods_in_powers_of_ten": 3.7, "in_ωB97M-V": {"set_by": "the saddle", "ΔH_kJ_per_mol": 162, "log10_of_the_prefactor_of_exp(−ΔH/RT)_per_s": 3.7}}, "300 °C": {"log10_of_the_rate_per_s": {"ωB97M-V": -11.1, "PBE0-D3(BJ)": -9.5, "r²SCAN-D4": -9.2, "ωB97M(2)": -12.2, "CCSD(T)": -11.6}, "spread_across_methods_in_powers_of_ten": 3.0, "in_ωB97M-V": {"set_by": "the saddle", "ΔH_kJ_per_mol": 161, "log10_of_the_prefactor_of_exp(−ΔH/RT)_per_s": 3.6}}, "400 °C": {"log10_of_the_rate_per_s": {"ωB97M-V": -8.9, "PBE0-D3(BJ)": -7.5, "r²SCAN-D4": -7.3, "ωB97M(2)": -9.9, "CCSD(T)": -9.4}, "spread_across_methods_in_powers_of_ten": 2.6, "in_ωB97M-V": {"set_by": "the saddle", "ΔH_kJ_per_mol": 161, "log10_of_the_prefactor_of_exp(−ΔH/RT)_per_s": 3.6}}}, "species": [{"species": "Rh(C5Me5)(CO)2", "name": "dicarbonyl(pentamethylcyclopentadienyl)rhodium", "formula": "C12H15O2Rh", "spin": "singlet", "spins_tried": ["singlet", "triplet"], "starts_relaxed": {"by the learned potential": 30, "by DFT, until clearly higher": 2}, "in_PBE0-D3(BJ)": {"bonds_to_the_centre": [{"ligand": "C5Me5", "count": 1, "binds": "by 5 of its 5 possible donor atoms", "distances_Å": {"Rh–C": [2.224, 2.227, 2.277, 2.281, 2.281]}, "sum_of_those_bonds'_orders": 0.93, "ligand's_intrinsic_charge_e": -0.29}, {"ligand": "CO", "count": 2, "distances_Å": {"Rh–C": 1.849}, "bond_order": 1.01, "relaxed_force_constant_N_per_m": 334, "ligand's_intrinsic_charge_e": -0.12}], "angles_degrees": {"C–Rh–C": [90], "C–Rh–C5Me5": [135]}, "centre's_charge_e": {"intrinsic": 0.54, "Bader": 0.46}, "dipole_moment_D": 4.07, "highest_filled_level_eV": -5.36, "orbital_gap_eV": 4.57, "zero_point_energy_kJ_per_mol": 629.0, "entropy_at_298_K_J_per_mol_K": 560, "strongest_harmonic_infrared_bands_[cm⁻¹,km/mol]": [[2065, 868], [2123, 1009], [3037, 115], [3046, 65], [3145, 58]], "atoms_Å": "Rh 0.000 0.000 0.000; C 1.157 -2.612 -1.825; C 0.583 -2.139 -0.535; C 1.298 -1.771 0.619; C 2.777 -1.777 0.790; C 0.335 -1.453 1.651; C 0.675 -1.113 3.062; C -0.974 -1.708 1.149; C -2.245 -1.661 1.923; C -0.828 -2.055 -0.224; C -1.931 -2.461 -1.141; H 0.529 -2.331 -2.670; H 2.149 -2.195 -1.996; H 1.248 -3.703 -1.833; H 3.119 -2.739 1.184; H 3.289 -1.607 -0.157; H 3.104 -1.004 1.485; H 0.818 -2.024 3.651; H 1.595 -0.534 3.125; H -0.117 -0.534 3.535; H -3.089 -1.394 1.288; H -2.466 -2.634 2.374; H -2.195 -0.928 2.728; H -2.863 -1.955 -0.893; H -2.108 -3.538 -1.074; H -1.694 -2.232 -2.180; C -0.694 0.913 -1.450; O -1.130 1.473 -2.347; C 0.604 1.600 0.701; O 0.977 2.588 1.142"}}, {"species": "H2", "name": "hydrogen", "formula": "H2", "smiles": "[H][H]", "spin": "singlet"}, {"species": "RhH(CO)2", "name": "dicarbonylhydridorhodium", "formula": "C2HO2Rh", "spin": "singlet", "spins_tried": ["singlet", "triplet"], "starts_relaxed": {"by the learned potential": 22, "by DFT, until clearly higher": 11}, "in_PBE0-D3(BJ)": {"bonds_to_the_centre": [{"ligand": "H", "count": 1, "distances_Å": {"Rh–H": 1.515}, "bond_order": 0.87, "relaxed_force_constant_N_per_m": 295, "ligand's_intrinsic_charge_e": -0.01}, {"ligand": "CO", "count": 2, "distances_Å": {"Rh–C": 1.893}, "bond_order": 0.87, "relaxed_force_constant_N_per_m": 237, "ligand's_intrinsic_charge_e": -0.06}], "angles_degrees": {"C–Rh–C": [154], "C–Rh–H": [82]}, "centre's_charge_e": {"intrinsic": 0.12, "Bader": 0.26}, "dipole_moment_D": 1.54, "highest_filled_level_eV": -6.61, "orbital_gap_eV": 3.95, "zero_point_energy_kJ_per_mol": 60.6, "entropy_at_298_K_J_per_mol_K": 331, "strongest_harmonic_infrared_bands_[cm⁻¹,km/mol]": [[164, 12], [416, 108], [2105, 1925], [2185, 63], [2248, 22]], "atoms_Å": "Rh 0.000 0.000 0.000; H 1.392 -0.580 -0.145; C 0.860 1.545 -0.677; O 1.507 2.430 -0.972; C -0.192 -1.450 1.201; O -0.146 -2.276 1.980"}}, {"species": "C5Me5H", "name": "pentamethylcyclopentadiene", "formula": "C10H16", "smiles": "CC1=C(C)C(C)C(C)=C1C", "spin": "singlet"}], "run_times": ["search over shapes, conformers and spins, with the learned potential OrbMol-v2, 4 runs (2 to 30 atoms): 10 to 235 s each on 4 vCPUs (AMD EPYC).", "PBE0-D3(BJ) relaxations and vibrations, in the DFT code (30 atoms): 454 s on 16 vCPUs (AMD EPYC).", "single points in four functionals, with PBE0's charges and bond orders, in the DFT code, 2 runs (30 to 32 atoms): 217 to 320 s each on 16 vCPUs (AMD EPYC).", "PBE0-D3(BJ) relaxations and vibrations, in the DFT code, 2 runs (2 to 6 atoms): 3 to 1,286 s each on 4 vCPUs (AMD EPYC).", "single points in four functionals, with PBE0's charges and bond orders, in the DFT code, 2 runs (2 to 6 atoms): 10 to 144 s each on 4 vCPUs (AMD EPYC).", "PBE0-D3(BJ) relaxations and vibrations, in the DFT code (26 atoms): 76 s on 8 vCPUs (AMD EPYC).", "single points in four functionals, with PBE0's charges and bond orders, in the DFT code (26 atoms): 93 s on 8 vCPUs (AMD EPYC).", "PBE0 single points without and with spin–orbit coupling, in the DFT code, 2 runs (30 to 32 atoms): 25 to 37 s each on 16 vCPUs (AMD EPYC).", "CCSD(T) in a triple-zeta basis, and MP2 in a quadruple-zeta one, in the DFT code, 2 runs (30 to 32 atoms): 118 to 132 s each on one H200.", "PBE0 single points without and with spin–orbit coupling, in the DFT code, 2 runs (2 to 6 atoms): 3 to 10 s each on 4 vCPUs (AMD EPYC).", "CCSD(T) in a triple-zeta basis, and MP2 in a quadruple-zeta one, in the DFT code (2 atoms): 3 s on 4 vCPUs (AMD EPYC).", "CCSD(T) in a triple-zeta basis, and MP2 in a quadruple-zeta one, in the DFT code (6 atoms): 28 s on 8 vCPUs (AMD EPYC).", "PBE0 single points without and with spin–orbit coupling, in the DFT code (26 atoms): 14 s on 8 vCPUs (AMD EPYC).", "CCSD(T) in a triple-zeta basis, and MP2 in a quadruple-zeta one, in the DFT code (26 atoms): 394 s on 32 vCPUs (AMD EPYC).", "search for the saddle point, with the learned potential OrbMol-v2 (32 atoms): 670 s on 4 vCPUs (AMD EPYC).", "PBE0-D3(BJ) saddle search and vibrations, in the DFT code (32 atoms): 266 s on 16 vCPUs (AMD EPYC)."]}